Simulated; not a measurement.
{"property": "XPS core-level shifts at a defect", "host": "α-Al₂O₃", "formula": "Al2O3", "space_group": "R-3c", "defect": "F on a site of O next to Y on a site of Al", "symbol": "F_O–Y_Al(+1)", "charge": 1, "series": ["Core-level shifts of F in α-Al₂O₃", "Core-level shifts of Y in α-Al₂O₃", "Core-level shifts of the host's atoms around a guest on a site of O next to Y on a site of Al in α-Al₂O₃"], "method": "Every value is calculated by DFT, and not measured, in the plane-wave PAW program VASP 6.6.1. The cell has 190 sites, on a lattice from r²SCAN in our DFT code, with one mean-value k-point, a cutoff of 410 eV and the PAW files Al_GW, F, O and Y_sv. The start is the lowest state of this charge in an earlier search of many sites, shapes and spins, in r²SCAN and HSE06. Its relaxation is in the meta-GGA r²SCAN, as a closed shell. That state's bonds, charges and core levels are used to choose at most three atoms, within 5.5 Å of the defect. On that structure, r²SCAN, the screened hybrid HSE06 and the GGA PBEsol give each one's binding energy as the difference of two total energies (ΔSCF), without and with a whole core hole. Its electron leaves the cell, the valence electrons relax, and the atoms and the other core electrons are held. The hole has no spin, and there is no spin–orbit coupling. Such an energy holds a constant of the PAW file, so only its shift is given, from a reference in the same supercell. Our own code aligns each cell with the perfect one by its far atoms' core levels, and takes out the potential of a charged defect's images, as Kumagai and Oba's point charges (Phys. Rev. B 89, 195205) in the crystal's calculated static permittivity. Bader charges are from critic2, with the smooth valence density summed in the whole density's basins, so they can differ from all-electron ones. The warm-ups start from neutral atoms' density, which in a charged cell draws a harmless warning from VASP's mixer (BRMIX).", "definitions": "A positive shift is to a higher binding energy. It's that between two peaks of one sample, with one Fermi level, in the limit of few defects. A defect that moves the Fermi level also moves all the peaks together, which isn't counted. A charged defect's own potential is counted, with no screening by free carriers or by a nearby defect of the other sign. The initial-state part is from the Kohn–Sham core level in the ground state, and the screening part is the rest, which is negative where the electrons screen the hole better than at the reference. The final state is the one that an SCF with a closed shell reached, and there are no satellites, widths or intensities. Few atoms lie beside a dilute defect, so a shift doesn't show that its peak could be seen. A small v is a vacancy.", "lab_check": "This method missed its lab check, whose mark was a mean miss of 25%. On 36 shifts of a host's atom with one or two known bonds changed, r²SCAN's mean miss was 0.63 eV, or 56% of the measured shifts' mean size (59% in HSE06 and 52% in PBEsol). Of the 34 that were measured at 0.3 eV or more, it gave 33 the right sign and 1 almost no shift, but it gave the smaller shift of Si–H in silicon the wrong sign. All are lines of O, C, Si, Ge or As, so no metal's line was checked, and none was measured at a lone defect in a bulk crystal. They are of the same bond at a surface, at an interface or in a film, where its strain, screening and charge differ. Our shift was too large in 13 of the 14 where our defect was charged (mostly O–H), and too small in 15 of the 22 where it was neutral. On 6 shifts between two forms of a guest, mostly in heavily doped or implanted samples, r²SCAN's mean miss was 2.55 eV (89%), with every sign right. Most of that miss is from two shifts in SiO₂ between forms of opposite charge, which it made about 2.5 times too large.", "known_error": "In our tests in r²SCAN, a cell about twice as large moved 35 shifts at 16 charged defects by a mean 0.02 eV (1.5% of their mean size) and at most 0.08, and 12 shifts at 6 neutral ones by a mean 0.04 eV (6%) and at most 0.15, at a deep defect in silicon. A cutoff of 600 eV with harder PAW files for the light elements moved 20 shifts by a mean 0.01 eV (0.7%). Like atoms' core levels in the perfect cells differ by up to 0.04 eV, and mostly by under 0.01, so a shift of under 0.1 eV means little. Searching 61 defects again, with three times the random moves, found a lower state at 7 of their 183 stable charges (4%).", "lines": [{"line": "F 1s", "atom": "F1", "which": "the defect's own F", "neighbours_in_r²SCAN": "3 Al at 1.93 to 2.20 Å and 1 Y at 2.39 Å", "Bader_charge_in_r²SCAN_e": -0.92, "against": "the line of F_O(+1) in the same crystal", "shift_eV": {"r²SCAN": -0.24, "HSE06": -0.21, "PBEsol": -0.24}, "agreement_between_methods": "The three methods agree on the sign. They span 0.03 eV, or 13% of their mean size.", "parts_in_r²SCAN_eV": {"initial_state": -0.22, "screening": -0.02}, "alignment_and_images_included_in_r²SCAN_eV": 0.02, "reference_sites_in_r²SCAN": [{"neighbours": "4 Al at 1.94 to 2.18 Å", "Bader_charge_e": -0.94}]}, {"line": "Y 3d", "atom": "Y2", "which": "the defect's own Y", "neighbours_in_r²SCAN": "8 O at 2.03 to 3.06 Å and 1 F at 2.39 Å", "Bader_charge_in_r²SCAN_e": 2.18, "against": "the line of Y_Al(0) in the same crystal", "shift_eV": {"r²SCAN": 0.72, "HSE06": 0.73, "PBEsol": 0.69}, "agreement_between_methods": "The three methods agree on the sign. They span 0.04 eV, or 6% of their mean size.", "parts_in_r²SCAN_eV": {"initial_state": 0.73, "screening": -0.01}, "alignment_and_images_included_in_r²SCAN_eV": 0.34, "reference_sites_in_r²SCAN": [{"neighbours": "6 O at 2.06 to 2.29 Å", "Bader_charge_e": 2.17}]}, {"line": "O 1s", "atom": "O9", "which": "the O whose bonds the defect changes most, or one of several such, which is on or near a site of its own, 2.3 Å from the nearest part of the defect", "neighbours_in_r²SCAN": "3 Al at 1.84 to 1.94 Å and 1 Y at 2.28 Å", "Bader_charge_in_r²SCAN_e": -1.62, "against": "the line of O in the perfect crystal", "shift_eV": {"r²SCAN": 0.17, "HSE06": 0.19, "PBEsol": 0.17}, "agreement_between_methods": "The three methods agree on the sign. They span 0.02 eV, or 11% of their mean size.", "parts_in_r²SCAN_eV": {"initial_state": 0.32, "screening": -0.15}, "alignment_and_images_included_in_r²SCAN_eV": 0.36, "reference_sites_in_r²SCAN": [{"neighbours": "4 Al at 1.86 to 1.97 Å", "Bader_charge_e": -1.67}]}], "structure_in_r²SCAN": {"shape": "One F lies on a 4-fold site of O, with 3 Al at 1.93 to 2.20 Å and 1 Y at 2.39 Å. One Y lies 0.38 Å from a 6-fold site of Al, with 8 O at 2.03 to 3.06 Å and 1 F at 2.39 Å. Those two atoms are 2.39 Å apart.", "largest_force_eV_per_Å": 0.02, "nearest_and_most_shifted_atoms": {"columns": "atom, x, y and z (Å from the defect's middle), Bader charge (e), and initial-state shift (eV; Al 2p, F 1s, O 1s and Y 3d) from its own site in the perfect crystal, or for one of the defect's own atoms from its reference", "rows": ["F1 -0.407 -0.723 0.861 -0.92 -0.22", "Y2 0.407 0.724 -0.860 +2.18 +0.73", "Al3 -2.115 -0.694 1.766 +2.51 +0.74", "Al4 0.442 -2.253 -0.083 +2.51 +0.70", "O5 1.469 2.381 -1.358 -1.59 +0.13", "O6 -1.596 0.787 -1.336 -1.60 +0.15", "O7 1.252 -1.094 -1.357 -1.60 +0.25", "Al8 0.420 0.791 2.219 +2.51 +0.58", "O9 1.851 0.721 0.906 -1.62 +0.32", "O10 -0.412 1.949 0.915 -1.62 +0.31", "O11 -1.289 -1.936 3.003 -1.67 +0.44", "O12 -1.062 -2.050 -1.307 -1.67 +0.58", "O13 -1.264 0.563 2.986 -1.67 +0.53", "O14 1.265 -0.667 2.983 -1.67 +0.41", "O15 -0.546 -3.448 0.843 -1.67 +0.45", "O16 -2.739 -2.151 0.838 -1.67 +0.41", "O17 1.987 0.592 -3.403 -1.67 +0.53", "O18 -0.347 2.148 -3.409 -1.67 +0.49", "O19 -0.529 -0.659 -3.425 -1.68 +0.56"]}, "references": {"F_O(+1)": "One F lies on a 4-fold site of O, with 4 Al at 1.94 to 2.18 Å.", "Y_Al(0)": "One Y lies 0.32 Å from a 6-fold site of Al, with 6 O at 2.06 to 2.29 Å."}, "primitive_cell_Å": ["-4.7596 0.0000 0.0000", "2.3798 -4.1219 0.0000", "-2.3798 1.3740 4.3321"], "supercell_matrix": [[-2, -3, -1], [0, 2, -1], [3, 0, -1]], "nearest_image_Å": 12.7}, "run_times": ["r²SCAN relaxation in VASP, with core levels and a triplet's single point, 3 runs (190 atoms): 535 to 951 s each on 16 vCPUs (AMD EPYC, Intel Xeon).", "r²SCAN relaxation of the perfect cell in VASP, with core levels and Bader charges (190 atoms): 284 s on 16 vCPUs (AMD EPYC).", "r²SCAN single point in VASP, and its Bader charges in critic2, 4 runs (190 atoms): 213 to 240 s each on 16 vCPUs (AMD EPYC, Intel Xeon).", "r²SCAN single points without a core hole and with each, in VASP, from a semilocal warm-up, 4 runs (190 atoms): 305 to 1,107 s each on 16 vCPUs (AMD EPYC, Intel Xeon).", "HSE06 single point without a core hole, in VASP, from a semilocal warm-up, 4 runs (190 atoms): 828 to 1,364 s each on 16 vCPUs (AMD EPYC, Intel Xeon).", "HSE06 single point with a core hole, in VASP, from a semilocal warm-up, 6 runs (190 atoms): 1,090 to 1,561 s each on 16 vCPUs (AMD EPYC, Intel Xeon).", "PBEsol single points without a core hole and with each, in VASP, from a semilocal warm-up, 4 runs (190 atoms): 228 to 531 s each on 16 vCPUs (AMD EPYC).", "PBEsol single point without a core hole, in VASP, from a semilocal warm-up (190 atoms): 63 s on 16 vCPUs (Intel Xeon)."]}